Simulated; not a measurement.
{"series": "2 H at the N vacancy of amorphous Si₃N₄ in a stack of Si₃N₄ on the polar faces of GaN, by its depth at interface 1, the Ga face, (0001), of GaN under Si₃N₄", "what_changes": "its depth, and with it the local bonds and strain, which differ from site to site", "about": "These values are gathered from the members' own records, and the series may have further members that aren't given here. A pair of members is compared in the methods that have both. The methods disagree on it if two put it in opposite orders, each by more than any stated margin, and it's otherwise too close to tell if one is within that margin. Signs are counted likewise. A percentage is null where the mean size is within the margin. Agreement between methods doesn't show that they're right.", "quantities": [{"quantity": "the binding energy against the free atoms or radicals, in eV, with the Fermi level at mid-gap in GaN", "methods_and_checks": ["Plane-wave PAW DFT, with waves that fade out about a cutoff of 510 eV and end at 561, the one k-point (¼, ¼, ¼) and 0.01 eV of Gaussian smearing. The meta-GGA r²SCAN and the screened hybrid HSE06 each relaxed all the atoms, at a fixed lattice. The learned potential PET-MAD proposed the forms. Each defect is in its lowest held charge, and a group such as OH is whole unless a note says otherwise. A layer's band edges are calculated apart, in the same functional on a k-mesh, and lined up by the potential at its inner atoms. They are the bulk material's, and lack a thin layer's confinement, though a monolayer's are those of the lone sheet. A crystal's have r²SCAN's shift from spin–orbit coupling, which nothing else has, and a glass's lie in the tails of its bands. Against 10 measured activation energies of H₂'s reaction with dangling bonds and of the H's loss, with zero-point terms, HSE06 was 0.35 eV off on average (16% of their size). That missed our marks, but beat predicting no change between like cases. The others' mean misses were: HISS 0.36 eV (17%), r²SCAN 0.39 eV (18%). At the Si and Ge of a channel, its barriers counted from H₂ in the gas were on average 0.33 eV too low (21%), and its energies to free an H atom 0.48 eV too high (18%). Some of the measured barriers count from H₂ dissolved in the oxide, which could move that first error by 0.1 eV (6%) either way. Those are all in Si, SiGe, SiC or SiO₂, and no other material's, passivant's or step's energy was checked. r²SCAN's anharmonic X–H stretches were on average 2.6% from 12 measured ones, some of them on free surfaces. That failed our check, as it did no better between like cases than predicting no change. Against 10 measured levels of dangling bonds at Si and SiC under SiO₂, HSE06 was 0.58 eV off on average (28% of the gap). That failed our check, as it did no better between like cases than predicting no change. On Si its +1/0 levels were on average 0.31 eV too low (28%), and its 0/−1 levels 0.13 eV too high (12%). On SiC those of a C adatom over a second-layer C, which may not be the measured centre, were 2.01 eV too high (62%). On the hollow site, which was tried afterwards, its +1/0 level was 0.43 eV too low (13%), and its 0/−1 level 0.92 eV too high (28%). Against 46 measured levels of main-group defects in bulk crystals, placed in the middle of such stacks' channels, HSE06 gave a value for 43, and was 0.13 eV off on average (7% of the gap). That missed our marks, but beat predicting no change between like cases. Against 24 measured levels of transition metals placed likewise, HSE06 was 0.18 eV off on average (13% of the gap). That passed our check. Against 9 measured levels in insulators, which are less surely assigned, HSE06 gave a value for 7, and was 0.54 eV off on average (8% of the insulator's calculated gap), mostly too low. That missed our marks, but beat predicting no change between like cases. Against 36 measured valence offsets at insulators, HSE06 was 0.73 eV off on average (36% of their size), mostly too low. That missed our marks, but beat predicting no change between like cases. HSE06's isotropic hyperfine couplings were a median of 22% from 9 measured ones. That missed our marks, but beat predicting no change between like cases. For Si₃N₄ on the polar faces of GaN, the HSE06 barrier for holes from amorphous Si₃N₄ into GaN, at its (0001) face, is 0.10 eV (23%) over the median of 4 laboratories' measurements, which span 1.6 eV. For Si₃N₄ on the polar faces of GaN, the HSE06 barrier for holes from GaN into amorphous Si₃N₄, at its (000-1) face, is 0.51 eV (11% of the latter layer's calculated gap) under the median of 2 laboratories' measurements. At the nitride's K centre (a dangling bond on Si with three N behind it), HSE06 had the neutral's spin on that Si, as measured, at 6 of 6 sites, and the measured negative U at 2 of 6 sites (with no value at 1). The mean of its two levels was 1.22 eV too low (27% of the gap). This is no independent check. "]}, {"quantity": "the energy that passivation takes up, in eV, with atoms exchanged with their elements and the Fermi level at mid-gap in GaN", "methods_and_checks": ["Plane-wave PAW DFT, with waves that fade out about a cutoff of 510 eV and end at 561, the one k-point (¼, ¼, ¼) and 0.01 eV of Gaussian smearing. The meta-GGA r²SCAN and the screened hybrid HSE06 each relaxed all the atoms, at a fixed lattice. The learned potential PET-MAD proposed the forms. Each defect is in its lowest held charge, and a group such as OH is whole unless a note says otherwise. A layer's band edges are calculated apart, in the same functional on a k-mesh, and lined up by the potential at its inner atoms. They are the bulk material's, and lack a thin layer's confinement, though a monolayer's are those of the lone sheet. A crystal's have r²SCAN's shift from spin–orbit coupling, which nothing else has, and a glass's lie in the tails of its bands. Against 10 measured activation energies of H₂'s reaction with dangling bonds and of the H's loss, with zero-point terms, HSE06 was 0.35 eV off on average (16% of their size). That missed our marks, but beat predicting no change between like cases. The others' mean misses were: HISS 0.36 eV (17%), r²SCAN 0.39 eV (18%). At the Si and Ge of a channel, its barriers counted from H₂ in the gas were on average 0.33 eV too low (21%), and its energies to free an H atom 0.48 eV too high (18%). Some of the measured barriers count from H₂ dissolved in the oxide, which could move that first error by 0.1 eV (6%) either way. Those are all in Si, SiGe, SiC or SiO₂, and no other material's, passivant's or step's energy was checked. r²SCAN's anharmonic X–H stretches were on average 2.6% from 12 measured ones, some of them on free surfaces. That failed our check, as it did no better between like cases than predicting no change. Against 10 measured levels of dangling bonds at Si and SiC under SiO₂, HSE06 was 0.58 eV off on average (28% of the gap). That failed our check, as it did no better between like cases than predicting no change. On Si its +1/0 levels were on average 0.31 eV too low (28%), and its 0/−1 levels 0.13 eV too high (12%). On SiC those of a C adatom over a second-layer C, which may not be the measured centre, were 2.01 eV too high (62%). On the hollow site, which was tried afterwards, its +1/0 level was 0.43 eV too low (13%), and its 0/−1 level 0.92 eV too high (28%). Against 46 measured levels of main-group defects in bulk crystals, placed in the middle of such stacks' channels, HSE06 gave a value for 43, and was 0.13 eV off on average (7% of the gap). That missed our marks, but beat predicting no change between like cases. Against 24 measured levels of transition metals placed likewise, HSE06 was 0.18 eV off on average (13% of the gap). That passed our check. Against 9 measured levels in insulators, which are less surely assigned, HSE06 gave a value for 7, and was 0.54 eV off on average (8% of the insulator's calculated gap), mostly too low. That missed our marks, but beat predicting no change between like cases. Against 36 measured valence offsets at insulators, HSE06 was 0.73 eV off on average (36% of their size), mostly too low. That missed our marks, but beat predicting no change between like cases. HSE06's isotropic hyperfine couplings were a median of 22% from 9 measured ones. That missed our marks, but beat predicting no change between like cases. For Si₃N₄ on the polar faces of GaN, the HSE06 barrier for holes from amorphous Si₃N₄ into GaN, at its (0001) face, is 0.10 eV (23%) over the median of 4 laboratories' measurements, which span 1.6 eV. For Si₃N₄ on the polar faces of GaN, the HSE06 barrier for holes from GaN into amorphous Si₃N₄, at its (000-1) face, is 0.51 eV (11% of the latter layer's calculated gap) under the median of 2 laboratories' measurements. At the nitride's K centre (a dangling bond on Si with three N behind it), HSE06 had the neutral's spin on that Si, as measured, at 6 of 6 sites, and the measured negative U at 2 of 6 sites (with no value at 1). The mean of its two levels was 1.22 eV too low (27% of the gap). This is no independent check. "]}, {"quantity": "the level +3/+2 with the passivant, in eV over the valence edge of GaN", "methods_and_checks": ["Plane-wave PAW DFT, with waves that fade out about a cutoff of 510 eV and end at 561, the one k-point (¼, ¼, ¼) and 0.01 eV of Gaussian smearing. The meta-GGA r²SCAN and the screened hybrid HSE06 each relaxed all the atoms, at a fixed lattice. The learned potential PET-MAD proposed the forms. Each defect is in its lowest held charge, and a group such as OH is whole unless a note says otherwise. A layer's band edges are calculated apart, in the same functional on a k-mesh, and lined up by the potential at its inner atoms. They are the bulk material's, and lack a thin layer's confinement, though a monolayer's are those of the lone sheet. A crystal's have r²SCAN's shift from spin–orbit coupling, which nothing else has, and a glass's lie in the tails of its bands. Against 10 measured activation energies of H₂'s reaction with dangling bonds and of the H's loss, with zero-point terms, HSE06 was 0.35 eV off on average (16% of their size). That missed our marks, but beat predicting no change between like cases. The others' mean misses were: HISS 0.36 eV (17%), r²SCAN 0.39 eV (18%). At the Si and Ge of a channel, its barriers counted from H₂ in the gas were on average 0.33 eV too low (21%), and its energies to free an H atom 0.48 eV too high (18%). Some of the measured barriers count from H₂ dissolved in the oxide, which could move that first error by 0.1 eV (6%) either way. Those are all in Si, SiGe, SiC or SiO₂, and no other material's, passivant's or step's energy was checked. r²SCAN's anharmonic X–H stretches were on average 2.6% from 12 measured ones, some of them on free surfaces. That failed our check, as it did no better between like cases than predicting no change. Against 10 measured levels of dangling bonds at Si and SiC under SiO₂, HSE06 was 0.58 eV off on average (28% of the gap). That failed our check, as it did no better between like cases than predicting no change. On Si its +1/0 levels were on average 0.31 eV too low (28%), and its 0/−1 levels 0.13 eV too high (12%). On SiC those of a C adatom over a second-layer C, which may not be the measured centre, were 2.01 eV too high (62%). On the hollow site, which was tried afterwards, its +1/0 level was 0.43 eV too low (13%), and its 0/−1 level 0.92 eV too high (28%). Against 46 measured levels of main-group defects in bulk crystals, placed in the middle of such stacks' channels, HSE06 gave a value for 43, and was 0.13 eV off on average (7% of the gap). That missed our marks, but beat predicting no change between like cases. Against 24 measured levels of transition metals placed likewise, HSE06 was 0.18 eV off on average (13% of the gap). That passed our check. Against 9 measured levels in insulators, which are less surely assigned, HSE06 gave a value for 7, and was 0.54 eV off on average (8% of the insulator's calculated gap), mostly too low. That missed our marks, but beat predicting no change between like cases. Against 36 measured valence offsets at insulators, HSE06 was 0.73 eV off on average (36% of their size), mostly too low. That missed our marks, but beat predicting no change between like cases. HSE06's isotropic hyperfine couplings were a median of 22% from 9 measured ones. That missed our marks, but beat predicting no change between like cases. For Si₃N₄ on the polar faces of GaN, the HSE06 barrier for holes from amorphous Si₃N₄ into GaN, at its (0001) face, is 0.10 eV (23%) over the median of 4 laboratories' measurements, which span 1.6 eV. For Si₃N₄ on the polar faces of GaN, the HSE06 barrier for holes from GaN into amorphous Si₃N₄, at its (000-1) face, is 0.51 eV (11% of the latter layer's calculated gap) under the median of 2 laboratories' measurements. At the nitride's K centre (a dangling bond on Si with three N behind it), HSE06 had the neutral's spin on that Si, as measured, at 6 of 6 sites, and the measured negative U at 2 of 6 sites (with no value at 1). The mean of its two levels was 1.22 eV too low (27% of the gap). This is no independent check. "]}, {"quantity": "the level +3/+1 with the passivant, in eV over the valence edge of GaN", "methods_and_checks": ["Plane-wave PAW DFT, with waves that fade out about a cutoff of 510 eV and end at 561, the one k-point (¼, ¼, ¼) and 0.01 eV of Gaussian smearing. The meta-GGA r²SCAN and the screened hybrid HSE06 each relaxed all the atoms, at a fixed lattice. The learned potential PET-MAD proposed the forms. Each defect is in its lowest held charge, and a group such as OH is whole unless a note says otherwise. A layer's band edges are calculated apart, in the same functional on a k-mesh, and lined up by the potential at its inner atoms. They are the bulk material's, and lack a thin layer's confinement, though a monolayer's are those of the lone sheet. A crystal's have r²SCAN's shift from spin–orbit coupling, which nothing else has, and a glass's lie in the tails of its bands. Against 10 measured activation energies of H₂'s reaction with dangling bonds and of the H's loss, with zero-point terms, HSE06 was 0.35 eV off on average (16% of their size). That missed our marks, but beat predicting no change between like cases. The others' mean misses were: HISS 0.36 eV (17%), r²SCAN 0.39 eV (18%). At the Si and Ge of a channel, its barriers counted from H₂ in the gas were on average 0.33 eV too low (21%), and its energies to free an H atom 0.48 eV too high (18%). Some of the measured barriers count from H₂ dissolved in the oxide, which could move that first error by 0.1 eV (6%) either way. Those are all in Si, SiGe, SiC or SiO₂, and no other material's, passivant's or step's energy was checked. r²SCAN's anharmonic X–H stretches were on average 2.6% from 12 measured ones, some of them on free surfaces. That failed our check, as it did no better between like cases than predicting no change. Against 10 measured levels of dangling bonds at Si and SiC under SiO₂, HSE06 was 0.58 eV off on average (28% of the gap). That failed our check, as it did no better between like cases than predicting no change. On Si its +1/0 levels were on average 0.31 eV too low (28%), and its 0/−1 levels 0.13 eV too high (12%). On SiC those of a C adatom over a second-layer C, which may not be the measured centre, were 2.01 eV too high (62%). On the hollow site, which was tried afterwards, its +1/0 level was 0.43 eV too low (13%), and its 0/−1 level 0.92 eV too high (28%). Against 46 measured levels of main-group defects in bulk crystals, placed in the middle of such stacks' channels, HSE06 gave a value for 43, and was 0.13 eV off on average (7% of the gap). That missed our marks, but beat predicting no change between like cases. Against 24 measured levels of transition metals placed likewise, HSE06 was 0.18 eV off on average (13% of the gap). That passed our check. Against 9 measured levels in insulators, which are less surely assigned, HSE06 gave a value for 7, and was 0.54 eV off on average (8% of the insulator's calculated gap), mostly too low. That missed our marks, but beat predicting no change between like cases. Against 36 measured valence offsets at insulators, HSE06 was 0.73 eV off on average (36% of their size), mostly too low. That missed our marks, but beat predicting no change between like cases. HSE06's isotropic hyperfine couplings were a median of 22% from 9 measured ones. That missed our marks, but beat predicting no change between like cases. For Si₃N₄ on the polar faces of GaN, the HSE06 barrier for holes from amorphous Si₃N₄ into GaN, at its (0001) face, is 0.10 eV (23%) over the median of 4 laboratories' measurements, which span 1.6 eV. For Si₃N₄ on the polar faces of GaN, the HSE06 barrier for holes from GaN into amorphous Si₃N₄, at its (000-1) face, is 0.51 eV (11% of the latter layer's calculated gap) under the median of 2 laboratories' measurements. At the nitride's K centre (a dangling bond on Si with three N behind it), HSE06 had the neutral's spin on that Si, as measured, at 6 of 6 sites, and the measured negative U at 2 of 6 sites (with no value at 1). The mean of its two levels was 1.22 eV too low (27% of the gap). This is no independent check. "]}, {"quantity": "the level +2/+1 with the passivant, in eV over the valence edge of GaN", "methods_and_checks": ["Plane-wave PAW DFT, with waves that fade out about a cutoff of 510 eV and end at 561, the one k-point (¼, ¼, ¼) and 0.01 eV of Gaussian smearing. The meta-GGA r²SCAN and the screened hybrid HSE06 each relaxed all the atoms, at a fixed lattice. The learned potential PET-MAD proposed the forms. Each defect is in its lowest held charge, and a group such as OH is whole unless a note says otherwise. A layer's band edges are calculated apart, in the same functional on a k-mesh, and lined up by the potential at its inner atoms. They are the bulk material's, and lack a thin layer's confinement, though a monolayer's are those of the lone sheet. A crystal's have r²SCAN's shift from spin–orbit coupling, which nothing else has, and a glass's lie in the tails of its bands. Against 10 measured activation energies of H₂'s reaction with dangling bonds and of the H's loss, with zero-point terms, HSE06 was 0.35 eV off on average (16% of their size). That missed our marks, but beat predicting no change between like cases. The others' mean misses were: HISS 0.36 eV (17%), r²SCAN 0.39 eV (18%). At the Si and Ge of a channel, its barriers counted from H₂ in the gas were on average 0.33 eV too low (21%), and its energies to free an H atom 0.48 eV too high (18%). Some of the measured barriers count from H₂ dissolved in the oxide, which could move that first error by 0.1 eV (6%) either way. Those are all in Si, SiGe, SiC or SiO₂, and no other material's, passivant's or step's energy was checked. r²SCAN's anharmonic X–H stretches were on average 2.6% from 12 measured ones, some of them on free surfaces. That failed our check, as it did no better between like cases than predicting no change. Against 10 measured levels of dangling bonds at Si and SiC under SiO₂, HSE06 was 0.58 eV off on average (28% of the gap). That failed our check, as it did no better between like cases than predicting no change. On Si its +1/0 levels were on average 0.31 eV too low (28%), and its 0/−1 levels 0.13 eV too high (12%). On SiC those of a C adatom over a second-layer C, which may not be the measured centre, were 2.01 eV too high (62%). On the hollow site, which was tried afterwards, its +1/0 level was 0.43 eV too low (13%), and its 0/−1 level 0.92 eV too high (28%). Against 46 measured levels of main-group defects in bulk crystals, placed in the middle of such stacks' channels, HSE06 gave a value for 43, and was 0.13 eV off on average (7% of the gap). That missed our marks, but beat predicting no change between like cases. Against 24 measured levels of transition metals placed likewise, HSE06 was 0.18 eV off on average (13% of the gap). That passed our check. Against 9 measured levels in insulators, which are less surely assigned, HSE06 gave a value for 7, and was 0.54 eV off on average (8% of the insulator's calculated gap), mostly too low. That missed our marks, but beat predicting no change between like cases. Against 36 measured valence offsets at insulators, HSE06 was 0.73 eV off on average (36% of their size), mostly too low. That missed our marks, but beat predicting no change between like cases. HSE06's isotropic hyperfine couplings were a median of 22% from 9 measured ones. That missed our marks, but beat predicting no change between like cases. For Si₃N₄ on the polar faces of GaN, the HSE06 barrier for holes from amorphous Si₃N₄ into GaN, at its (0001) face, is 0.10 eV (23%) over the median of 4 laboratories' measurements, which span 1.6 eV. For Si₃N₄ on the polar faces of GaN, the HSE06 barrier for holes from GaN into amorphous Si₃N₄, at its (000-1) face, is 0.51 eV (11% of the latter layer's calculated gap) under the median of 2 laboratories' measurements. At the nitride's K centre (a dangling bond on Si with three N behind it), HSE06 had the neutral's spin on that Si, as measured, at 6 of 6 sites, and the measured negative U at 2 of 6 sites (with no value at 1). The mean of its two levels was 1.22 eV too low (27% of the gap). This is no independent check. "]}, {"quantity": "the level +1/0 with the passivant, in eV over the valence edge of GaN", "methods_and_checks": ["Plane-wave PAW DFT, with waves that fade out about a cutoff of 510 eV and end at 561, the one k-point (¼, ¼, ¼) and 0.01 eV of Gaussian smearing. The meta-GGA r²SCAN and the screened hybrid HSE06 each relaxed all the atoms, at a fixed lattice. The learned potential PET-MAD proposed the forms. Each defect is in its lowest held charge, and a group such as OH is whole unless a note says otherwise. A layer's band edges are calculated apart, in the same functional on a k-mesh, and lined up by the potential at its inner atoms. They are the bulk material's, and lack a thin layer's confinement, though a monolayer's are those of the lone sheet. A crystal's have r²SCAN's shift from spin–orbit coupling, which nothing else has, and a glass's lie in the tails of its bands. Against 10 measured activation energies of H₂'s reaction with dangling bonds and of the H's loss, with zero-point terms, HSE06 was 0.35 eV off on average (16% of their size). That missed our marks, but beat predicting no change between like cases. The others' mean misses were: HISS 0.36 eV (17%), r²SCAN 0.39 eV (18%). At the Si and Ge of a channel, its barriers counted from H₂ in the gas were on average 0.33 eV too low (21%), and its energies to free an H atom 0.48 eV too high (18%). Some of the measured barriers count from H₂ dissolved in the oxide, which could move that first error by 0.1 eV (6%) either way. Those are all in Si, SiGe, SiC or SiO₂, and no other material's, passivant's or step's energy was checked. r²SCAN's anharmonic X–H stretches were on average 2.6% from 12 measured ones, some of them on free surfaces. That failed our check, as it did no better between like cases than predicting no change. Against 10 measured levels of dangling bonds at Si and SiC under SiO₂, HSE06 was 0.58 eV off on average (28% of the gap). That failed our check, as it did no better between like cases than predicting no change. On Si its +1/0 levels were on average 0.31 eV too low (28%), and its 0/−1 levels 0.13 eV too high (12%). On SiC those of a C adatom over a second-layer C, which may not be the measured centre, were 2.01 eV too high (62%). On the hollow site, which was tried afterwards, its +1/0 level was 0.43 eV too low (13%), and its 0/−1 level 0.92 eV too high (28%). Against 46 measured levels of main-group defects in bulk crystals, placed in the middle of such stacks' channels, HSE06 gave a value for 43, and was 0.13 eV off on average (7% of the gap). That missed our marks, but beat predicting no change between like cases. Against 24 measured levels of transition metals placed likewise, HSE06 was 0.18 eV off on average (13% of the gap). That passed our check. Against 9 measured levels in insulators, which are less surely assigned, HSE06 gave a value for 7, and was 0.54 eV off on average (8% of the insulator's calculated gap), mostly too low. That missed our marks, but beat predicting no change between like cases. Against 36 measured valence offsets at insulators, HSE06 was 0.73 eV off on average (36% of their size), mostly too low. That missed our marks, but beat predicting no change between like cases. HSE06's isotropic hyperfine couplings were a median of 22% from 9 measured ones. That missed our marks, but beat predicting no change between like cases. For Si₃N₄ on the polar faces of GaN, the HSE06 barrier for holes from amorphous Si₃N₄ into GaN, at its (0001) face, is 0.10 eV (23%) over the median of 4 laboratories' measurements, which span 1.6 eV. For Si₃N₄ on the polar faces of GaN, the HSE06 barrier for holes from GaN into amorphous Si₃N₄, at its (000-1) face, is 0.51 eV (11% of the latter layer's calculated gap) under the median of 2 laboratories' measurements. At the nitride's K centre (a dangling bond on Si with three N behind it), HSE06 had the neutral's spin on that Si, as measured, at 6 of 6 sites, and the measured negative U at 2 of 6 sites (with no value at 1). The mean of its two levels was 1.22 eV too low (27% of the gap). This is no independent check. "], "members": [{"member": "at a depth of 1.5 Å (N240, which was bonded to two Si and one Ga)", "note": "In HSE06 these two charges are never the lowest together. In HSE06's charge +3 the passivant has left the vacancy's neighbours, and bonds only to N291 and N242. That charge's energies and levels are those of the open vacancy with the passivant beside it. In HSE06's charge +2 the passivant has left the vacancy's neighbours, and bonds only to N291 and N242. That charge's energies and levels are those of the open vacancy with the passivant beside it. Bare: In charge 0 the atoms ended in different forms in HSE06 and r²SCAN, so part of their difference is one of structure. Bare: In HSE06's charge +1, 0 and −1 one of the stack's own H atoms has left its bond (N153–H154), which makes another defect. Its energy and levels include that reaction. With the passivant: In HSE06's charge 0 the defect's rebonding has left Si194 short of a bond, about 4 Å away and 4.0 Å into the amorphous Si₃N₄ from interface 1, the Ga face, (0001), of GaN under Si₃N₄. In charge 0 an unpaired electron is centred there. A carrier on such an atom counts as staying at the defect, but the place given and the model of the images don't follow it there. With the passivant: In HSE06's charge +3 and +2 one of the stack's own H atoms has left its bond (N153–H154), which makes another defect. Its energy and levels include that reaction.", "HSE06": 3.3, "HISS": 3.66, "TASK": 2.95, "r²SCAN": 2.66}, {"member": "at a depth of 3.4 Å (N262, which was bonded to three Si)", "note": "In HSE06 these two charges are never the lowest together. In HSE06's charge +3 the passivant has left the vacancy's neighbours, and bonds only to N253 and N284. That charge's energies and levels are those of the open vacancy with the passivant beside it. In HSE06's charge +2 the passivant has left the vacancy's neighbours, and bonds only to N253 and N284. That charge's energies and levels are those of the open vacancy with the passivant beside it. With the passivant: In HSE06 these atoms have left their sites in the clean stack, by up to 1.5 Å: in charge +1, Si225. The energies and levels of such a charge include that rearrangement. With the passivant: In HSE06's charge −1 one of the stack's own H atoms has left its bond (N155–H156), which makes another defect. Its energy and levels include that reaction.", "HSE06": 3.05, "HISS": 3.39, "TASK": 2.4, "r²SCAN": 2.31}], "agreement": {"margin": 0.05, "HISS against HSE06": {"on_each_member's_sign": {"agree": 2, "disagree": 0}, "on_each_pair's_order": {"agree": 1, "disagree": 0}, "mean_difference": 0.35, "mean_absolute_difference_as_percent_of_the_mean_size": 11.0, "mean_absolute_difference_in_changes_between_members_as_percent_of_their_mean_size": 8.0}, "TASK against HSE06": {"on_each_member's_sign": {"agree": 2, "disagree": 0}, "on_each_pair's_order": {"agree": 1, "disagree": 0}, "mean_difference": -0.5, "mean_absolute_difference_as_percent_of_the_mean_size": 15.7, "mean_absolute_difference_in_changes_between_members_as_percent_of_their_mean_size": 120.0}, "r²SCAN against HSE06": {"on_each_member's_sign": {"agree": 2, "disagree": 0}, "on_each_pair's_order": {"agree": 1, "disagree": 0}, "mean_difference": -0.69, "mean_absolute_difference_as_percent_of_the_mean_size": 21.7, "mean_absolute_difference_in_changes_between_members_as_percent_of_their_mean_size": 40.0}}}, {"quantity": "the level +1/−1 with the passivant, in eV over the valence edge of GaN", "methods_and_checks": ["Plane-wave PAW DFT, with waves that fade out about a cutoff of 510 eV and end at 561, the one k-point (¼, ¼, ¼) and 0.01 eV of Gaussian smearing. The meta-GGA r²SCAN and the screened hybrid HSE06 each relaxed all the atoms, at a fixed lattice. The learned potential PET-MAD proposed the forms. Each defect is in its lowest held charge, and a group such as OH is whole unless a note says otherwise. A layer's band edges are calculated apart, in the same functional on a k-mesh, and lined up by the potential at its inner atoms. They are the bulk material's, and lack a thin layer's confinement, though a monolayer's are those of the lone sheet. A crystal's have r²SCAN's shift from spin–orbit coupling, which nothing else has, and a glass's lie in the tails of its bands. Against 10 measured activation energies of H₂'s reaction with dangling bonds and of the H's loss, with zero-point terms, HSE06 was 0.35 eV off on average (16% of their size). That missed our marks, but beat predicting no change between like cases. The others' mean misses were: HISS 0.36 eV (17%), r²SCAN 0.39 eV (18%). At the Si and Ge of a channel, its barriers counted from H₂ in the gas were on average 0.33 eV too low (21%), and its energies to free an H atom 0.48 eV too high (18%). Some of the measured barriers count from H₂ dissolved in the oxide, which could move that first error by 0.1 eV (6%) either way. Those are all in Si, SiGe, SiC or SiO₂, and no other material's, passivant's or step's energy was checked. r²SCAN's anharmonic X–H stretches were on average 2.6% from 12 measured ones, some of them on free surfaces. That failed our check, as it did no better between like cases than predicting no change. Against 10 measured levels of dangling bonds at Si and SiC under SiO₂, HSE06 was 0.58 eV off on average (28% of the gap). That failed our check, as it did no better between like cases than predicting no change. On Si its +1/0 levels were on average 0.31 eV too low (28%), and its 0/−1 levels 0.13 eV too high (12%). On SiC those of a C adatom over a second-layer C, which may not be the measured centre, were 2.01 eV too high (62%). On the hollow site, which was tried afterwards, its +1/0 level was 0.43 eV too low (13%), and its 0/−1 level 0.92 eV too high (28%). Against 46 measured levels of main-group defects in bulk crystals, placed in the middle of such stacks' channels, HSE06 gave a value for 43, and was 0.13 eV off on average (7% of the gap). That missed our marks, but beat predicting no change between like cases. Against 24 measured levels of transition metals placed likewise, HSE06 was 0.18 eV off on average (13% of the gap). That passed our check. Against 9 measured levels in insulators, which are less surely assigned, HSE06 gave a value for 7, and was 0.54 eV off on average (8% of the insulator's calculated gap), mostly too low. That missed our marks, but beat predicting no change between like cases. Against 36 measured valence offsets at insulators, HSE06 was 0.73 eV off on average (36% of their size), mostly too low. That missed our marks, but beat predicting no change between like cases. HSE06's isotropic hyperfine couplings were a median of 22% from 9 measured ones. That missed our marks, but beat predicting no change between like cases. For Si₃N₄ on the polar faces of GaN, the HSE06 barrier for holes from amorphous Si₃N₄ into GaN, at its (0001) face, is 0.10 eV (23%) over the median of 4 laboratories' measurements, which span 1.6 eV. For Si₃N₄ on the polar faces of GaN, the HSE06 barrier for holes from GaN into amorphous Si₃N₄, at its (000-1) face, is 0.51 eV (11% of the latter layer's calculated gap) under the median of 2 laboratories' measurements. At the nitride's K centre (a dangling bond on Si with three N behind it), HSE06 had the neutral's spin on that Si, as measured, at 6 of 6 sites, and the measured negative U at 2 of 6 sites (with no value at 1). The mean of its two levels was 1.22 eV too low (27% of the gap). This is no independent check. "], "members": [{"member": "at a depth of 1.5 Å (N240, which was bonded to two Si and one Ga)", "note": "In HSE06's charge +3 the passivant has left the vacancy's neighbours, and bonds only to N291 and N242. That charge's energies and levels are those of the open vacancy with the passivant beside it. In HSE06's charge +2 the passivant has left the vacancy's neighbours, and bonds only to N291 and N242. That charge's energies and levels are those of the open vacancy with the passivant beside it. Bare: In charge 0 the atoms ended in different forms in HSE06 and r²SCAN, so part of their difference is one of structure. Bare: In HSE06's charge +1, 0 and −1 one of the stack's own H atoms has left its bond (N153–H154), which makes another defect. Its energy and levels include that reaction. With the passivant: In HSE06's charge 0 the defect's rebonding has left Si194 short of a bond, about 4 Å away and 4.0 Å into the amorphous Si₃N₄ from interface 1, the Ga face, (0001), of GaN under Si₃N₄. In charge 0 an unpaired electron is centred there. A carrier on such an atom counts as staying at the defect, but the place given and the model of the images don't follow it there. With the passivant: In HSE06's charge +3 and +2 one of the stack's own H atoms has left its bond (N153–H154), which makes another defect. Its energy and levels include that reaction.", "HSE06": 2.78, "HISS": 3.14, "TASK": 2.33, "r²SCAN": 2.17}, {"member": "at a depth of 3.4 Å (N262, which was bonded to three Si)", "note": "In HSE06's charge +3 the passivant has left the vacancy's neighbours, and bonds only to N253 and N284. That charge's energies and levels are those of the open vacancy with the passivant beside it. In HSE06's charge +2 the passivant has left the vacancy's neighbours, and bonds only to N253 and N284. That charge's energies and levels are those of the open vacancy with the passivant beside it. With the passivant: In HSE06 these atoms have left their sites in the clean stack, by up to 1.5 Å: in charge +1, Si225. The energies and levels of such a charge include that rearrangement. With the passivant: In HSE06's charge −1 one of the stack's own H atoms has left its bond (N155–H156), which makes another defect. Its energy and levels include that reaction.", "HSE06": 2.89, "HISS": 3.36, "TASK": 2.52, "r²SCAN": 2.27}], "agreement": {"margin": 0.05, "HISS against HSE06": {"on_each_member's_sign": {"agree": 2, "disagree": 0}, "on_each_pair's_order": {"agree": 1, "disagree": 0}, "mean_difference": 0.415, "mean_absolute_difference_as_percent_of_the_mean_size": 14.6, "mean_absolute_difference_in_changes_between_members_as_percent_of_their_mean_size": 100.0}, "TASK against HSE06": {"on_each_member's_sign": {"agree": 2, "disagree": 0}, "on_each_pair's_order": {"agree": 1, "disagree": 0}, "mean_difference": -0.41, "mean_absolute_difference_as_percent_of_the_mean_size": 14.5, "mean_absolute_difference_in_changes_between_members_as_percent_of_their_mean_size": 72.7}, "r²SCAN against HSE06": {"on_each_member's_sign": {"agree": 2, "disagree": 0}, "on_each_pair's_order": {"agree": 1, "disagree": 0}, "mean_difference": -0.615, "mean_absolute_difference_as_percent_of_the_mean_size": 21.7, "mean_absolute_difference_in_changes_between_members_as_percent_of_their_mean_size": 9.1}}}, {"quantity": "the level 0/−1 with the passivant, in eV over the valence edge of GaN", "methods_and_checks": ["Plane-wave PAW DFT, with waves that fade out about a cutoff of 510 eV and end at 561, the one k-point (¼, ¼, ¼) and 0.01 eV of Gaussian smearing. The meta-GGA r²SCAN and the screened hybrid HSE06 each relaxed all the atoms, at a fixed lattice. The learned potential PET-MAD proposed the forms. Each defect is in its lowest held charge, and a group such as OH is whole unless a note says otherwise. A layer's band edges are calculated apart, in the same functional on a k-mesh, and lined up by the potential at its inner atoms. They are the bulk material's, and lack a thin layer's confinement, though a monolayer's are those of the lone sheet. A crystal's have r²SCAN's shift from spin–orbit coupling, which nothing else has, and a glass's lie in the tails of its bands. Against 10 measured activation energies of H₂'s reaction with dangling bonds and of the H's loss, with zero-point terms, HSE06 was 0.35 eV off on average (16% of their size). That missed our marks, but beat predicting no change between like cases. The others' mean misses were: HISS 0.36 eV (17%), r²SCAN 0.39 eV (18%). At the Si and Ge of a channel, its barriers counted from H₂ in the gas were on average 0.33 eV too low (21%), and its energies to free an H atom 0.48 eV too high (18%). Some of the measured barriers count from H₂ dissolved in the oxide, which could move that first error by 0.1 eV (6%) either way. Those are all in Si, SiGe, SiC or SiO₂, and no other material's, passivant's or step's energy was checked. r²SCAN's anharmonic X–H stretches were on average 2.6% from 12 measured ones, some of them on free surfaces. That failed our check, as it did no better between like cases than predicting no change. Against 10 measured levels of dangling bonds at Si and SiC under SiO₂, HSE06 was 0.58 eV off on average (28% of the gap). That failed our check, as it did no better between like cases than predicting no change. On Si its +1/0 levels were on average 0.31 eV too low (28%), and its 0/−1 levels 0.13 eV too high (12%). On SiC those of a C adatom over a second-layer C, which may not be the measured centre, were 2.01 eV too high (62%). On the hollow site, which was tried afterwards, its +1/0 level was 0.43 eV too low (13%), and its 0/−1 level 0.92 eV too high (28%). Against 46 measured levels of main-group defects in bulk crystals, placed in the middle of such stacks' channels, HSE06 gave a value for 43, and was 0.13 eV off on average (7% of the gap). That missed our marks, but beat predicting no change between like cases. Against 24 measured levels of transition metals placed likewise, HSE06 was 0.18 eV off on average (13% of the gap). That passed our check. Against 9 measured levels in insulators, which are less surely assigned, HSE06 gave a value for 7, and was 0.54 eV off on average (8% of the insulator's calculated gap), mostly too low. That missed our marks, but beat predicting no change between like cases. Against 36 measured valence offsets at insulators, HSE06 was 0.73 eV off on average (36% of their size), mostly too low. That missed our marks, but beat predicting no change between like cases. HSE06's isotropic hyperfine couplings were a median of 22% from 9 measured ones. That missed our marks, but beat predicting no change between like cases. For Si₃N₄ on the polar faces of GaN, the HSE06 barrier for holes from amorphous Si₃N₄ into GaN, at its (0001) face, is 0.10 eV (23%) over the median of 4 laboratories' measurements, which span 1.6 eV. For Si₃N₄ on the polar faces of GaN, the HSE06 barrier for holes from GaN into amorphous Si₃N₄, at its (000-1) face, is 0.51 eV (11% of the latter layer's calculated gap) under the median of 2 laboratories' measurements. At the nitride's K centre (a dangling bond on Si with three N behind it), HSE06 had the neutral's spin on that Si, as measured, at 6 of 6 sites, and the measured negative U at 2 of 6 sites (with no value at 1). The mean of its two levels was 1.22 eV too low (27% of the gap). This is no independent check. "], "members": [{"member": "at a depth of 1.5 Å (N240, which was bonded to two Si and one Ga)", "note": "In HSE06 these two charges are never the lowest together. In HSE06's charge +3 the passivant has left the vacancy's neighbours, and bonds only to N291 and N242. That charge's energies and levels are those of the open vacancy with the passivant beside it. In HSE06's charge +2 the passivant has left the vacancy's neighbours, and bonds only to N291 and N242. That charge's energies and levels are those of the open vacancy with the passivant beside it. Bare: In charge 0 the atoms ended in different forms in HSE06 and r²SCAN, so part of their difference is one of structure. Bare: In HSE06's charge +1, 0 and −1 one of the stack's own H atoms has left its bond (N153–H154), which makes another defect. Its energy and levels include that reaction. With the passivant: In HSE06's charge 0 the defect's rebonding has left Si194 short of a bond, about 4 Å away and 4.0 Å into the amorphous Si₃N₄ from interface 1, the Ga face, (0001), of GaN under Si₃N₄. In charge 0 an unpaired electron is centred there. A carrier on such an atom counts as staying at the defect, but the place given and the model of the images don't follow it there. With the passivant: In HSE06's charge +3 and +2 one of the stack's own H atoms has left its bond (N153–H154), which makes another defect. Its energy and levels include that reaction.", "HSE06": 2.26, "HISS": 2.62, "TASK": 1.72, "r²SCAN": 1.69}, {"member": "at a depth of 3.4 Å (N262, which was bonded to three Si)", "note": "In HSE06 these two charges are never the lowest together. In HSE06's charge +3 the passivant has left the vacancy's neighbours, and bonds only to N253 and N284. That charge's energies and levels are those of the open vacancy with the passivant beside it. In HSE06's charge +2 the passivant has left the vacancy's neighbours, and bonds only to N253 and N284. That charge's energies and levels are those of the open vacancy with the passivant beside it. With the passivant: In HSE06 these atoms have left their sites in the clean stack, by up to 1.5 Å: in charge +1, Si225. The energies and levels of such a charge include that rearrangement. With the passivant: In HSE06's charge −1 one of the stack's own H atoms has left its bond (N155–H156), which makes another defect. Its energy and levels include that reaction.", "HSE06": 2.73, "HISS": 3.33, "TASK": 2.64, "r²SCAN": 2.23}], "agreement": {"margin": 0.05, "HISS against HSE06": {"on_each_member's_sign": {"agree": 2, "disagree": 0}, "on_each_pair's_order": {"agree": 1, "disagree": 0}, "mean_difference": 0.48, "mean_absolute_difference_as_percent_of_the_mean_size": 19.2, "mean_absolute_difference_in_changes_between_members_as_percent_of_their_mean_size": 51.1}, "TASK against HSE06": {"on_each_member's_sign": {"agree": 2, "disagree": 0}, "on_each_pair's_order": {"agree": 1, "disagree": 0}, "mean_difference": -0.315, "mean_absolute_difference_as_percent_of_the_mean_size": 12.6, "mean_absolute_difference_in_changes_between_members_as_percent_of_their_mean_size": 95.7}, "r²SCAN against HSE06": {"on_each_member's_sign": {"agree": 2, "disagree": 0}, "on_each_pair's_order": {"agree": 1, "disagree": 0}, "mean_difference": -0.535, "mean_absolute_difference_as_percent_of_the_mean_size": 21.4, "mean_absolute_difference_in_changes_between_members_as_percent_of_their_mean_size": 14.9}}}]}